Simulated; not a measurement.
{"step": "Ir(MeCp)(cod)* + O* → Ir(cod)* + cyclo[C(CH3)(O)CHCHCHCH]*", "abbreviations": {"MeCp": "methylcyclopentadienyl, C6H7", "cod": "1,5-cyclooctadiene, C8H12"}, "face": "Ir(111)", "about": "Part of a network of reactions for the thermal atomic layer deposition of Ir on itself. The slab was cut from the crystal at rev-vdW-DF2's lattice (a = 3.859 Å), and is 11.1 Å thick, with its lowest 67% of atoms held. In rev-vdW-DF2's tests of this slab with Cl, CO and an adatom, a finer k-mesh than the energies' moved an energy of adsorption by up to 0.02 eV (1.0%), a wider cell (where the site was the same) by 0.05 eV (2.3%), and more held layers by 0.06 eV (2.9%), where the percentages are of those energies' mean size.", "method": "Plane-wave PAW DFT in our DFT code. rev-vdW-DF2 made the structures and vibrations, from starts that learned potentials proposed, and r²SCAN+rVV10, optB88-vdW and RPBE are single points on those structures. optB88-vdW is close kin to rev-vdW-DF2, so their agreement shows little, and RPBE has no dispersion, so it binds large fragments too weakly. A star marks what is adsorbed. Each fragment is alone in its cell on a clean face, where a film that grows is crowded and rough. Energies are electronic, with no zero-point energy unless they say so. The slab is Ir150, with its lowest 100 atoms held, in a cell of 1.61 nm² by 32.5 Å, with a dipole correction. Its k-mesh is 2×2 shifted for structures and 3×3 shifted for energies, which are extrapolated from a Gaussian smearing of 0.2 eV. Each energy had a search for lower electronic states. rev-vdW-DF2's also tested for a magnet, and the other methods have spin only where it found one. Wavenumbers are with the slab held still, so by the reduced mass the stretch of a bond to one of its atoms is too low, by up to about half where that atom is much the lighter. Reactants and products are each at their lowest found, and apart, from runs that aren't among those timed here. For a metal complex that any cycle doses, a whole silane, H2, O2, O3 and N2O, that is only among the forms in which it lands from the gas. Atoms count as bonded within 1.22 times the sum of their covalent radii plus 0.1 Å, and hollows of different stacking aren't told apart.", "search": "The learned potential PET-MAD began 64 scans, and refined the lowest. Another learned potential climbed from 32 copies of the lowest tops. DFT tried 1 of the lowest paths, and a lower one may exist. Moves between sites and conformers are taken to be faster than the step. One calculator jumped between all these structures, which is the likely cause of any warning on its trajectory's energy.", "known_errors": ["Against 15 barriers of small molecules on Ru, Rh, Ir and NiAl, derived from measurements (three are those of functionals that match molecular beams, one of them RPBE), the mean absolute error was 0.41 eV (46% of the mean size) in rev-vdW-DF2, 0.50 (55%) in r²SCAN+rVV10, 0.35 (39%) in optB88-vdW and 0.16 (18%) in RPBE. On average rev-vdW-DF2 put the 7 from the gas 0.56 eV (77%) too low, the 5 splittings on the surface 0.29 eV (31%) too low and the 3 recombinations 0.28 eV (22%) too high. In rev-vdW-DF2, 29 differences between them of over 0.2 eV (0.87 on average) were 58% off, and 86% had the right sign. So rev-vdW-DF2 missed our pass mark (0.2 eV and 25%, with differences under 50% off and 85% right in sign). RPBE met it. Trends between faces are barely tested. No measured case had a halogen, a precursor or a large ligand, or was on Mo or a silicide.", "In all 26 whole reactions that were checked against tabulated enthalpies (of metal halides, carbonyls and RuO₄), all four methods put the way from the gaseous precursor to the film too far uphill, by a mean 1.6 to 1.9 eV a molecule (47% to 57% of the mean size). Their spread doesn't show this error, and how it's shared among the steps is unknown.", "A random 162 steps were searched again on PET-MAD alone, about three times as hard and from another seed. In rev-vdW-DF2 its top was over 0.1 eV lower (about 14% of a typical barrier) in 24, and that much higher in 11. Only 10 of the lower ones were converged saddles that lead to the products, and those were at most 0.5 eV lower.", "As a test of the program alone, VASP made r²SCAN+rVV10 single points on the same structures for 1099 steps of smaller fragments without spin. Its barriers differed from our DFT code's by a mean 0.004 eV (0.6% of their mean size), and by at most 0.03."], "outcome": "On the lowest proposed path DFT couldn't converge this step's saddle, so the barrier is only an estimate, which may be too high or too low. The top is no stationary point: DFT relaxed it with its reacting coordinates held where PET-MAD's path was highest, and with springs on any other bond within the adsorbate that was about to part. ", "reaction_energy_eV": {"rev-vdW-DF2": -2.44, "r²SCAN+rVV10": -2.66, "optB88-vdW": -2.36, "RPBE": -1.72, "range": "0.94 eV, 41% of their mean size (0.30 eV without RPBE)", "signs": "agree"}, "in_rev-vdW-DF2": {"apart": {"Ir(MeCp)(cod)*": "C to 1 Ir", "O*": "O to 3 Ir", "Ir(cod)*": "Ir to 3 Ir", "cyclo[C(CH3)(O)CHCHCHCH]*": "O to 1 Ir; C to 1 Ir (×4)"}, "at_the_top": {"bonds_to_the_slab_Å": {"C7–Ir(s)": [2.12], "O35–Ir(s)": [2.05, 2.07, 2.07]}, "own_bonds_Å": {"Ir1–C6": 2.38, "C2–C6": 1.49, "C6–C7": 1.51, "Ir1–C9": 2.38, "C7–C9": 1.5, "Ir1–C11": 2.23, "C9–C11": 1.4, "Ir1–C13": 2.18, "C6–C13": 1.43, "C11–C13": 1.44, "Ir1–C15": 2.15, "Ir1–C17": 2.18, "C15–C17": 1.43, "C17–C19": 1.5, "C19–C22": 1.52, "Ir1–C25": 2.19, "C22–C25": 1.52, "Ir1–C27": 2.15, "C25–C27": 1.42, "C27–C29": 1.51, "C15–C32": 1.53, "C29–C32": 1.54}, "bader_charge_e": -0.44, "bader_charges_e": {"Ir1": 0.5, "C2": 0.03, "C6": -0.07, "C7": -0.08, "C9": -0.09, "C11": -0.08, "C13": -0.09, "C15": -0.07, "C17": -0.08, "C19": 0.04, "C22": 0.04, "C25": -0.11, "C27": -0.07, "C29": 0.06, "C32": 0.05, "O35": -0.79}, "work_function_eV": {"clean": 5.75, "with_it": 4.07}, "d_band_centre_of_the_bonded_atoms_when_clean_eV": -2.13, "largest_move_of_a_slab_atom_Å": 0.12}}, "notes": ["Ir(MeCp)(cod)* is taken as it lands from the gas, with no full bond from its Ir to the slab. A form with one may be much lower, and may be the one in which it lands on another face.", "Whatever has over nine atoms other than H is in a wider cell than the rest. Each energy is taken against its own cell's clean slab."], "run_times": ["a search for a fragment's poses with the learned potential PET-MAD (184 atoms): 1,918 s on 16 vCPUs (AMD EPYC).", "a search for a step's saddles with the learned potential PET-MAD (185 atoms): 11,469 s on 16 vCPUs (AMD EPYC).", "rev-vdW-DF2 search for a saddle and its ends in our DFT code, with the learned potential PET-MAD choosing the steps (185 atoms): 11,929 s on 16 vCPUs (AMD EPYC).", "rev-vdW-DF2 relaxation of a slab in our DFT code (150 atoms): 177 s on 16 vCPUs (AMD EPYC).", "a run of our DFT code that needed more memory, 2 runs (150 to 185 atoms): 257 to 458 s each on 16 vCPUs (AMD EPYC).", "rev-vdW-DF2 single point on a slab in our DFT code, with a search for lower electronic states, 2 runs (150 to 185 atoms): 979 to 1,121 s each on 32 vCPUs (AMD EPYC, Intel Xeon).", "r²SCAN+rVV10 single point on a slab in our DFT code, with a search for lower electronic states, 2 runs (150 to 185 atoms): 796 to 2,612 s each on 16 vCPUs (AMD EPYC, Intel Xeon).", "optB88-vdW single point on a slab in our DFT code, with a search for lower electronic states, 2 runs (150 to 185 atoms): 234 to 449 s each on 16 vCPUs (AMD EPYC, Intel Xeon).", "RPBE single point on a slab in our DFT code, with a search for lower electronic states, 2 runs (150 to 185 atoms): 158 to 1,056 s each on 16 vCPUs (AMD EPYC, Intel Xeon).", "rev-vdW-DF2 single point on a slab in our DFT code, with a search for lower electronic states (150 atoms): 92 s on 16 vCPUs (AMD EPYC).", "searches for saddles and their ends with a learned potential, and not DFT (185 atoms): 50 s on one shared H100.", "rev-vdW-DF2 force constants of an adsorbate by finite differences in our DFT code, 6 runs (185 atoms): 1,961 to 3,386 s each on 16 vCPUs (AMD EPYC, Intel Xeon)."]}